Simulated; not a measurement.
{"formula": "Ca4NiSn8", "space_group": "Pmm2", "property": "optical response and colour of a metal", "method": {"name": "r²SCAN", "program": "dft", "known_error": "In our tests on 21 metals, its reflectance near 633 nm missed the measured one by 4 percentage points in the median, but by 19 to 28 in copper, TiN and AuAl₂, and in an earlier test by 38 in VN."}, "notes": ["The spectrum is that of independent particles, without local fields or spin–orbit coupling. The free electrons' damping isn't calculated, but taken as 0.1 eV. The transitions between bands are smeared by 0.1 eV, and their lifetimes, which would smooth peaks and dips, are left out.", "A reflectance is a flat surface's at normal incidence, and the colour is that of its mirror reflection in daylight. They and ε are means over polarisations. The film is free-standing and has that mean ε, and the sunlight is AM1.5G. The sphere is far smaller than the wavelength, and a value for a range is a mean over photon energy.", "The lowest plasmon is taken as the first energy at which ε₁ rises through zero with an ε₂ under 2, or under 5 if that zero is sharp. The strongest peak of energy loss can lie far higher. Over 8 eV ε₁ often grazes zero, so the plasmon can be many eV wide, and another zero could have counted. Its energy hasn't been tested against measurement."], "structure": {"cell": {"a": 4.498, "b": 4.645, "c": 16.286}, "sites": [["Ca", "1a", 0, 0, 0], ["Ca", "1b", 0, 0.5, 0.4888], ["Ca", "1c", 0.5, 0, 0.1827], ["Ca", "1d", 0.5, 0.5, 0.6933], ["Ni", "1a", 0, 0, 0.7917], ["Sn", "1a", 0, 0, 0.3398], ["Sn", "1a", 0, 0, 0.6387], ["Sn", "1b", 0, 0.5, 0.1581], ["Sn", "1b", 0, 0.5, 0.859], ["Sn", "1c", 0.5, 0, 0.5221], ["Sn", "1c", 0.5, 0, 0.8557], ["Sn", "1d", 0.5, 0.5, 0.0257], ["Sn", "1d", 0.5, 0.5, 0.3265]], "relaxed_in": "r²SCAN", "starting_structure": "a calculated one from the Alexandria database"}, "values": {"unscreened_plasma_energy_of_free_electrons_eV": 4.2, "least_unscreened_plasma_energy_over_polarisations_eV": 2.69, "polarisation_of_plasmon_and_onset": "along a", "lowest_plasmon_eV": 12.99, "interband_onset_eV": null, "reflectance_percent": {"450 nm": 52, "550 nm": 60, "633 nm": 69, "650 nm": 70}, "permittivity_at_633_nm": {"ε1": -12, "ε2": 12}, "interband_ε2": {"0.5 eV": 106, "0.75 eV": 75, "1 eV": 50, "1.25 eV": 38, "1.5 eV": 23, "2 eV": 12, "3 eV": 11, "5 eV": 5.3}, "plasmonic_quality_−ε1/ε2_at_633_nm": 0.96, "colour_CIELAB": {"L*": 83, "a*": 3, "b*": 8, "C*": 8}, "sunlight_absorbed_by_an_opaque_piece_percent": 30, "daylight_through_a_10_nm_film_percent": 33, "width_of_hyperbolic_range_eV": 0.0, "absorption_of_a_small_sphere_in_water_um2_per_um3": {"400 to 700 nm": 21, "700 to 1350 nm": 3.5}, "mean_interband_ε2_from_800_to_2500_nm": 55}, "ground_state": {"method": "r²SCAN", "program": "dft", "energy_above_hull_meV_per_atom": 83, "magnetic_order": "none"}, "notes_on_the_results": {"notes": ["The free electrons' plasma energy is 4.20 eV (5.2 along a, 4.3 along b and 2.7 along c). The plasmon is given for light polarised along a, where the crystal conducts best. With the transitions between bands, the lowest plasmon lies at 12.99 eV, where that polarisation's ε₁ rises through zero and ε₂, with the free electrons' part, is 0.27.", "For light polarised along a, the ε₂ of the transitions between bands is already over 1 at 0.3 eV, the lowest energy that is looked at, so no onset is given. A clear window, in which it stays under 1 just above the plasmon, is looked for only where the plasmon lies under 5 eV.", "At 633 nm, by axis, ε is −10 + 14i along a, −8.6 + 11i along b and −17 + 13i along c. Depending on the polarisation, it reflects 66% along a, 64% along b and 77% along c, a contrast of 13 points.", "The absorption of a small sphere of it in water has no strong, clear peak between 0.5 and 5 eV, but rises to 102 μm² per μm³ by 5 eV. The sphere's plasmon needs ε₁ near −3.5 and a small ε₂.", "From 0.3 eV, the lowest energy that is looked at, to 0.56 eV, ε₁ is negative for one polarisation and positive for another. But to count as hyperbolic it has to be larger in size than ε₂ in both, and no such range is 0.05 eV wide. Within that stretch it comes nearest at 0.30 eV, where ε is −267 + 287i along a, −180 + 200i along b and 53 + 215i along c."]}, "run_times": {"this_property": ["r²SCAN single point with independent-particle optics (13 atoms, 168 k-points, 84-point k-mesh for the optics, 208 bands, k·p interpolation between the k-points): 4.2 min on 4 vCPUs (AMD EPYC)."]}}